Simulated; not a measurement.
{"formula": "CuScOS", "space_group": "R-3m", "property": "elastic stiffness", "method": {"name": "r²SCAN, from the stresses under strains of about 1% with the atoms relaxed, at 0 K", "program": "dft", "known_error": "In our tests of r²SCAN on semiconductors and insulators without moments, the bulk modulus was typically 6% from the measured one (167 crystals), and the shear modulus 4%, mostly too high (57)."}, "notes": ["The constants are the independent ones, in Voigt's notation, with x along a and y in the plane of a and b.", "The first three moduli are a polycrystal's, as Hill's means of Reuss's and Voigt's bounds, and they give the sound speeds and the Debye temperature. The hydrostatic bulk modulus is a single crystal's, in the limit of zero pressure. The minimum conductivity is Cahill's estimate of what vibrations alone would carry in the same solid fully disordered, at high temperature, and isn't the crystal's.", "An elastically stable crystal can still have unstable vibrations.", "The remaining notes are on the crystal's structure and ground state.", "r²SCAN puts Cu's and Ag's filled d levels too high, so such a compound's gap is typically 0.6 to 1.1 eV too narrow, and can close."], "structure": {"cell": {"a": 3.626, "c": 28.661}, "sites": [["Cu", "6c", 0, 0, 0.1919], ["Sc", "6c", 0, 0, 0.3786], ["O", "6c", 0, 0, 0.3056], ["S", "6c", 0, 0, 0.1074]], "relaxed_in": "r²SCAN", "starting_structure": "a calculated one from the Alexandria database"}, "values": {"bulk_modulus_GPa": 133, "shear_modulus_GPa": 58.4, "young_modulus_GPa": 153, "poisson_ratio": 0.31, "elastically_stable": true, "elastic_constants_GPa": {"C11": 201, "C12": 107, "C13": 92.1, "C33": 218, "C44": 71.3, "C14": -6.7}, "density_g_per_cm3": 4.78, "hydrostatic_bulk_modulus_GPa": 133, "bulk_modulus_bounds_GPa": [133, 133], "shear_modulus_bounds_GPa": [57.1, 59.8], "universal_anisotropy_index": 0.24, "bulk_over_shear_modulus": 2.28, "young_moduli_along_x_y_z_GPa": [132, 132, 163], "linear_compressibilities_along_x_y_z_per_TPa": [2.52, 2.52, 2.46], "longitudinal_sound_speed_km_per_s": 6.65, "transverse_sound_speed_km_per_s": 3.5, "mean_sound_speed_km_per_s": 3.91, "debye_temperature_K": 488, "minimum_lattice_thermal_conductivity_W_per_m_K": 1.3}, "ground_state": {"method": "r²SCAN", "program": "dft", "energy_above_hull_meV_per_atom": 50, "magnetic_order": "none"}, "run_times": {"this_property": ["r²SCAN relaxation in a fixed cell for the elastic constants, 4 runs (8 atoms, 169 k-points, 4 steps): 7 to 8 s each on 16 vCPUs, summing to 30 s."]}}